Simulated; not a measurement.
{"formula": "Sr3PN", "space_group": "Pm-3m", "property": "effective masses", "method": {"name": "r²SCAN+rVV10 without spin–orbit coupling or phonons, as the bare bands' conductivity masses, averaged over each edge's carriers at 300 K", "program": "The DFT code and BoltzTraP2 26.3.1"}, "notes": ["The distance to the next band is the least at one k-point, among the states within 0.1 eV of the edge."], "caution": "Some of these results are doubtful; see the notes after them.", "structure": {"cell": {"a": 5.03}, "sites": [["Sr", "3c", 0, 0.5, 0.5], ["P", "1a", 0, 0, 0], ["N", "1b", 0.5, 0.5, 0.5]], "relaxed_in": "r²SCAN+rVV10", "starting_structure": "a calculated one from the Materials Project"}, "values": {"electron_mass_mₑ": 0.37, "electron_density_of_states_mass_mₑ": 0.6, "effective_density_of_conduction_states_at_300_K_per_cm3": 1.2e+19, "conduction_bottom_at": "Γ", "distance_to_the_next_conduction_band_eV": 0.0, "hole_mass_mₑ": 0.54, "hole_density_of_states_mass_mₑ": 1.0, "effective_density_of_valence_states_at_300_K_per_cm3": 2.6e+19, "valence_top_at": "Γ", "distance_to_the_next_valence_band_eV": 0.0}, "ground_state": {"method": "r²SCAN+rVV10", "program": "dft", "energy_above_hull_meV_per_atom": 61, "magnetic_order": "none"}, "notes_on_the_results": {"notes": ["Two bands meet at the conduction bottom.", "Three bands meet at the valence top.", "The gap of these bands, 0.76 eV, is well under HSE06's with spin–orbit coupling, 1.29, so their edges may be other states than the real ones, or have other shapes.", "The remaining notes are on the crystal's structure and ground state.", "The crystal lies 61 meV per atom above another structure of this formula, one from our own calculations in space group Pnma.", "At its size, the gap in r²SCAN+rVV10 is typically 20 to 40% too narrow, by our tests, and can be under half the real one."], "on_the_method": {"known_error": "These bands' gap is far from HSE06's, which our tests don't cover, and a light band's mass can then be off by a factor of two or more."}}, "run_times": {"this_property": ["r²SCAN+rVV10 single point with band energies, 4 runs (5 atoms, 256 k-points): from 7 s (bands at 28 k-points) to 11 s (bands at 74 k-points) on 4 vCPUs (AMD EPYC), summing to 36 s.", "r²SCAN+rVV10 single point with band energies, 2 runs (5 atoms, 256 k-points, bands at 320 k-points): 5 to 8 s each on 16 vCPUs (AMD EPYC).", "BoltzTraP2, band interpolation and Boltzmann transport (5 atoms, 6 bands, 171 irreducible k-points): 12 s on 4 vCPUs (AMD EPYC).", "Together these used 6.7 vCPU-minutes."]}}